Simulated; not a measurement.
{"formula": "In3AlP4", "space_group": "P-43m", "property": "point defect", "of": {"defect": "In on Al's site"}, "method": {"name": "HSE06 supercell at one k-point, with the atoms held where r²SCAN left them after a search in PBEsol, and corrected for its size", "program": "VASP 6.6.1, with our DFT code for the band gap and the permittivities, and pydefect 0.10.1 for the correction", "known_error": "This sort of defect wasn't checked systematically, but donors' levels deeper than 0.1 eV were 0.3 eV from measured ones on average, and anion vacancies' 0.5 eV."}, "notes": ["VASP then ran HSE06 on one of the defect's structures and on the perfect cell, with the atoms held. Those are the states that were stable in r²SCAN or might become so, and the hybrid hasn't tested any other charge. The valence-band top is the perfect cell's highest level, moved by r²SCAN's step from its k-point to the true top, and the gap of 2.0 eV is HSE06's by our DFT code.", "An electron that might trap itself beside it wasn't sought. Only the nearest neighbours are listed, so longer bonds may be left out.", "The remaining notes are on the crystal's structure and ground state.", "The gap in r²SCAN is typically 20 to 30% too narrow, by our tests."], "structure": {"cell": {"a": 5.793}, "sites": [["In", "3c", 0, 0.5, 0.5], ["Al", "1a", 0, 0, 0], ["P", "4e", 0.2386, 0.2386, 0.2386]], "relaxed_in": "r²SCAN", "starting_structure": "a calculated one from the Alexandria database"}, "values": {"host_band_gap_eV": 2.0, "stable_charges": [0], "transition_levels": []}, "ground_state": {"method": "r²SCAN", "program": "our DFT code", "energy_above_hull_meV_per_atom": 9, "magnetic_order": "none"}, "notes_on_the_results": {"notes": ["Charges from +2 to −2 were calculated, in a supercell of 48 atoms whose images lie 10.0 Å apart. There, at one mean-value k-point, away from Γ, VASP relaxed 13 defect structures with PBEsol, and then, with r²SCAN, the best at each charge that the defect held. A relaxation stops, often at its first step in the second functional, once it is predicted to gain under 4 meV more in the first or 8 meV in the second, and that gain is counted. One that runs out of steps may have up to 50 meV left. The size correction (after Kumagai and Oba) uses a static permittivity of 11.7.", "The defect is neutral at every Fermi level, with no level found in the gap. No positive state was found to be stable in the gap. No negative state was found to be stable in the gap.", "Counting from the valence-band top, the study from r²SCAN's energies, in the same gap, has no level in the gap.", "At a charge of 0, it has 4 P at 2.56 Å, where Al had 4 P at 2.39 Å."]}, "run_times": {"this_property": ["Our DFT code, r²SCAN single point (8 atoms, 54 k-points): 5 s on 4 vCPUs (AMD EPYC).", "Our DFT code, HSE06 single point with band energies (8 atoms, 54 k-points, bands at 1 k-point): 16 s on 16 vCPUs (AMD EPYC).", "Our DFT code, r²SCAN single point with band energies (8 atoms, 5×5×5 k-mesh, bands at 4 k-points): 6 s on 4 vCPUs (AMD EPYC).", "Our DFT code, r²SCAN DFPT Γ-point phonons, permittivity and Born charges with their ground state (8 atoms, 5×5×5 k-mesh, further k-points of its own for the field's response): 20 s on 16 vCPUs (AMD EPYC).", "pydefect, finite-size charge corrections, 13 runs: 2 to 3 s each on 4 vCPUs (AMD EPYC), summing to 28 s.", "Its runs, timed or not, include those on the perfect crystal, and the semilocal search for the defect's structures."]}}